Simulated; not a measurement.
{"formula": "MnGe3Br8", "space_group": "R-3m", "property": "band gap and magnetic moments under pressure", "method": {"name": "r²SCAN+U+rVV10 (U = 1.7 eV on Mn), from cells of slightly less and more volume with the shape and atoms relaxed, at 0 K", "program": "dft", "known_error": "In our tests of r²SCAN on nine mostly stiff crystals without moments, the gap's dE/d ln V was on average 1.0 eV from the measured one and its dE/dP 7 meV per GPa, though a soft crystal's error per GPa can be many times that, and those tests say nothing of a magnet's slopes."}, "notes": ["Its molecules, chains or layers are only weakly bound to one another, so the modulus, and any slope per GPa, is rough.", "The remaining notes are on the crystal's structure and ground state.", "In our tests on five chlorides and bromides, the gap in r²SCAN with a U was up to 1.5 eV too narrow.", "r²SCAN+U+rVV10 can choose the wrong magnetic order, or give one to a crystal that really has none."], "caution": "Some of these results are doubtful; see the notes after them.", "structure": {"cell": {"a": 7.941, "c": 18.941}, "sites": [["Mn", "3a", 0, 0, 0], ["Ge", "9e", 0.5, 0, 0], ["Br", "6c", 0, 0, 0.248], ["Br", "18h", 0.161, 0.839, 0.0825]], "relaxed_in": "r²SCAN+U+rVV10 (U = 1.7 eV on Mn)", "starting_structure": "a calculated one from the Alexandria database"}, "values": {"gap_slope_with_pressure_meV_per_GPa": -34.6, "gap_slope_with_log_volume_eV": 0.64, "least_direct_gap_slope_with_log_volume_eV": 2.31, "log_moment_slope_with_log_volume": 0.01, "hydrostatic_bulk_modulus_GPa": 18.6}, "ground_state": {"method": "r²SCAN+U+rVV10", "program": "dft", "energy_above_hull_meV_per_atom": 14, "band_gap_eV": 2.7, "magnetic_order": "antiferromagnetic"}, "notes_on_the_results": {"notes": ["With 2% less and more volume (steps of 0.02 in ln V), and the shape and atoms relaxed, in the same magnetic order, the pressure changes by +0.41 and −0.34 GPa, which is a bulk modulus of 18.6 GPa. Each 1% of volume changes a by 0.19% and c by 0.61%.", "The r²SCAN+U+rVV10 gap changes by −14 meV when squeezed and by +11 meV when stretched, so dE/d ln V is 0.64 eV and dE/dP is −34.6 meV per GPa.", "The least direct gap changes by −48 meV when squeezed and by +45 meV when stretched, so its dE/d ln V is 2.31 eV and its dE/dP is −124.4 meV per GPa.", "The integral of the spin density's size, which is 0.42 μB per atom, changes by −0.01% when squeezed and by +0.01% when stretched, so d ln m/d ln V is 0.01.", "A slope of under 1 eV in the volume is within the method's error, so even its sign is unsure.", "The remaining notes are on the crystal's structure and ground state.", "The crystal's relaxation began in space group C2/m with 12 atoms in the primitive cell, and ended within 0.03 Å of the higher symmetry of space group R-3m.", "The spins lie 7.8 Å or more apart and hardly couple, so they would be paramagnetic at all but the lowest temperatures."]}, "run_times": {"this_property": ["r²SCAN+U+rVV10 relaxation in a fixed cell, 11 runs (24 atoms, 60 k-points, spin-polarised): from 36 s (1 step) to 98 s (4 steps) on 16 vCPUs (Intel Xeon), summing to 12 min.", "r²SCAN+U+rVV10 single point with band energies, 3 runs (24 atoms, 60 k-points, bands at 68 k-points, spin-polarised): 70 s to 1.9 min each on 16 vCPUs (Intel Xeon), summing to 4.5 min.", "Together these used 4.4 vCPU-hours."]}}